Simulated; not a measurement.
{"formula": "GdSi", "space_group": "Pnma", "property": "Mössbauer parameters", "of": {"nucleus": "155Gd"}, "method": {"name": "r²SCAN", "program": "dft", "known_error": "In our tests its isomer shifts missed 17 measured ones by 0.02 mm/s on average, of a range of 0.7."}, "notes": ["The parameters are for atoms at rest. Velocities are for the γ ray of 86.5 keV. The coupling is eQVzz, for the ground level's tabulated quadrupole moment Q of +1270 mb (Stone, IAEA, INDC(NDS)-0833, 2021).", "The isomer shift is against a source in SmPd₃, from the density at the nucleus by a straight line that is fitted to the measured shifts of 17 sites. Thirteen of those sites are in closely related silicides, and none is in an oxide. In our tests on three metals, Vzz was 0.4 to 1.6 times the measured one.", "Spin–orbit coupling is left out, which can move the gradients at and beside Gd. In our tests it moved some heavy elements' by next to nothing, and Bi's in Bi₂Se₃ by over half.", "The gradients are those of the magnetic state, whose order, uneven filling of the orbitals or slight distortion can give a site a gradient or an asymmetry that the structure's symmetry forbids.", "The remaining notes are on the crystal's structure and ground state.", "A real form can lie above another if it is made at high pressure or temperature. DFT can also misrank two forms, as r²SCAN puts rutile above anatase, and hcp Co above bcc.", "r²SCAN can choose the wrong magnetic order in a metal."], "caution": "The crystal's structure or ground state is in some doubt; see the notes after the results.", "structure": {"cell": {"a": 8.016, "b": 3.869, "c": 5.76}, "sites": [["Gd", "4c", 0.1788, 0.25, 0.1143], ["Si", "4c", 0.037, 0.25, 0.6248]], "relaxed_in": "r²SCAN", "starting_structure": "a measured one from the Crystallography Open Database"}, "values": {"sites": {"Gd": {"isomer_shift_mm_per_s": 0.46, "quadrupole_coupling_mm_per_s": -1.96, "Vzz_1e21_V_per_m2": -4.46, "asymmetry": 0.1, "Vzz_axis": "at 42° to its shortest bond (to Si)"}}}, "ground_state": {"method": "r²SCAN", "program": "dft", "energy_above_hull_meV_per_atom": 13, "magnetic_order": "antiferromagnetic", "kind_of_order_is_decided_in_this_method": false}, "notes_on_the_results": {"notes": ["No hyperfine field is given, since in our tests at Eu and Gd its contact part was 3 to 8 times the whole measured field.", "The remaining notes are on the crystal's structure and ground state.", "The crystal lies 13 meV per atom above another structure of this formula, one built by analogy with a form of YSi, in space group Cmcm.", "The magnetic order is undecided, since the lowest states are too close to rank with confidence."]}, "run_times": {"this_property": ["r²SCAN single point with electric field gradients, 2 runs (16 atoms, spin-polarised): 38 s (252 k-points) and 78 s (560 k-points) on 16 vCPUs (AMD EPYC)."]}}